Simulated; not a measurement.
{"formula": "CaNiIn4", "space_group": "Pmma", "property": "Bader charges", "method": {"name": "r²SCAN, with Bader's analysis of the density", "program": "our DFT code", "known_error": "In our tests on over 100 crystals, our DFT code's and VASP's mean charges of an element differed by 0.01 e in the median, and by about 0.3 e at most, in perchlorates, where our DFT code's match a calculation with all the electrons."}, "notes": ["Sites are numbered by element in the order of the structure's list, and are given only where an element's atoms differ by 0.05 e or more.", "A Bader charge is not an oxidation state: in a salt it's usually smaller, and in an alloy it also counts how the atoms share the space.", "Our own script averages the atoms' charges, and gives any maximum of the density on a bond between two like atoms of a non-metal or metalloid to those atoms.", "Electrons between the atoms, as in an electride, count as an atom's unless the density has a maximum there."], "caution": "The crystal's structure or ground state is in some doubt; see the notes after the results.", "values": {"mean_charges_e": {"Ca": 1.36, "Ni": -0.63, "In": -0.18}, "charges_of_unlike_sites_e": {"In1": 0.04, "In2": -0.25, "In3": -0.26}, "mean_basin_volumes_Å3": {"Ca": 15.4, "Ni": 16.9, "In": 25.6}}, "structure": {"cell": {"a": 8.449, "b": 4.27, "c": 7.473}, "sites": [["Ca", "2e", 0.25, 0, 0.3984], ["Ni", "2e", 0.25, 0, 0.8104], ["In", "2a", 0, 0, 0], ["In", "2f", 0.25, 0.5, 0.0678], ["In", "4j", 0.0698, 0.5, 0.6889]], "relaxed_in": "r²SCAN", "starting_structure": "a calculated one from the Alexandria database"}, "ground_state": {"method": "r²SCAN", "program": "our DFT code", "energy_above_hull_meV_per_atom": 59, "magnetic_order": "none"}, "notes_on_the_results": {"notes": ["The remaining notes are on the crystal's structure and ground state.", "Another structure of this formula, a measured one (COD 1528112) in space group Cmcm, lies 45 meV per atom below the crystal."]}, "run_times": {"this_property": ["Our DFT code, r²SCAN single point with Bader charges (12 atoms, 320 k-points): 82 s on 4 vCPUs (Intel Xeon)."]}}